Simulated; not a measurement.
{"property": "capture of carriers at a defect's level", "host": "β-Si₃N₄", "formula": "Si3N4", "space_group": "P6_3/m", "defect": "a vacancy of Si next to an interstitial H", "symbol": "v_Si–H_i", "level": "(-2/-3)", "series": ["Capture at the levels of v_Si–H_i in β-Si₃N₄", "Capture at the (-2/-3) level of v_Si in β-Si₃N₄, alone and with a neighbouring defect", "Capture at the (-2/-3) level of H_i in β-Si₃N₄, alone and with a neighbouring defect"], "method": "Every value is calculated by DFT, and not measured, in our plane-wave PAW DFT code. Each is under its method's name: the screened hybrid HSE06; DD-r²SCAN, which is r²SCAN with a share of 1/ε∞ = 0.248 of unscreened exact exchange; the middle-range hybrid HISS; or plain r²SCAN, whose gap is too narrow. The cell has 168 sites, on r²SCAN's lattice, with one mean-value k-point and smooth cutoffs centred on 480 eV (HSE06 and HISS) and 510 eV (DD-r²SCAN and r²SCAN). Each charge's start came from a search of many sites, shapes and spins in r²SCAN and HSE06, on an earlier build, or from further HSE06 relaxations that bettered it. HSE06 relaxed those starts. To find two states that a downhill path joins, one charge's structure is then given the other charge and relaxed. Each method relaxed both states at those spins, and followed each along the line through the minima, with closed shells kept unpolarised. Lower electronic states were searched for at both minima's structures, and not at the other points. The points take a looser SCF tolerance than the default, which moved a test's energy by under 0.2 meV. Where the carrier leaves its orbital on the defect, the difference of the two curves is extended as a straight line. Levels have Kumagai and Oba's correction (Phys. Rev. B 89, 195205), and count from that method's own band edges. The ions beyond the cell are added, as a second vibration that a point charge displaces, to the relaxation energies, Huang–Rhys factors, light, barriers and cross-sections. Cross-sections follow Alkauskas, Yan and Van de Walle (Phys. Rev. B 90, 075202), on each method's anharmonic curves. All take HSE06's electron–phonon coupling with the bands within 26 meV of the edge, uncorrected for the cell's charge, and a point charge's Sommerfeld factor at HSE06's harmonic mean mass. That analysis is by our own code. There is no spin–orbit coupling, dispersion term, vibrational entropy or narrowing of the gap by vibrations.", "lab_check": {"result": "This kind missed most of the marks that were set before it was compared with measurements. Only its levels passed. The figures are HSE06's, mostly for Si, Ge and GaN, and no gate oxide or silicon nitride was checked.", "levels": "Passed in HSE06 and DD-r²SCAN, and missed in the other two. 55 of 57 were found, and missed by 0.13 eV on average (10% of the gap), and by up to 0.67. DD-r²SCAN's missed by 0.13, HISS's by 0.18 and r²SCAN's by 0.28. Differences within a host missed by 0.14 eV, which is 90% of their mean size, though those over 0.2 eV had the right sign in 93% of pairs. The only three in oxides (Ga₂O₃ and ZnO) were all about 0.4 eV too shallow (34 to 71% of their depth). HSE06's gaps of GaN and AlN are 8% too narrow, and the other hybrids' 5 to 16% too wide. Oxides' gaps may be further off.", "relaxation_energies": "Missed. 20 were too large by 0.17 eV on average (53% of the measured mean), as an offset and not a factor, and the other hybrids' were larger still. In GaN about 0.07 eV of that comes from how the measured ones are defined. Changes within a host were good to 28%, and those over 0.1 eV had the right sign in 96% of pairs. Ten phonon energies were 37% too low, largely as they leave out the ions beyond the cell.", "light": "Missed. All 16 energies were too low, by 0.45 eV on average (17%; DD-r²SCAN's missed by 12% and HISS's by 11%) and by up to 1.3 in ZnO, though changes over 0.2 eV within a host all had the right sign. Ten widths in GaN were within 11% on average, but their order was unreliable.", "cross_sections": "Missed badly. 30 of 44 got a value. The 16 that release under three times their relaxation energy were off by a median factor of 10, and by up to 10⁵. The other 14 were off by a median factor of about 6,000, and by up to 10¹⁰ or more, nearly all too low, as were all 7 at attractive centres.", "barriers": "Missed. The cross-sections' own had a value for only 11, which missed by 0.02 eV on average, or as much as their size. Of the 16 classical barriers on the curves, 8 were under 0.1 eV, and the rest were 0.12 to 2.3 eV. So a high barrier or a small cross-section here doesn't show that the real capture is slow."}, "known_error": "A random sample, of 69 levels of 25 defects, was repeated in HSE06 in a cell about twice as large, at one k-point. In gaps over 2 eV the levels moved by 0.3% of the gap on average, the relaxation energies by 1.5% of their mean and the barriers by 5% of theirs. In narrower gaps those were 1.3%, 7% and 27%, the last mostly in a few cases. Cross-sections typically moved under twofold, but at worst by over 10⁵ (in Ge). By the later, fuller set of those repeats, about one in nine distances between the minima, and one in seven Huang–Rhys factors, moved by 10% or more. Searching 26 crossings in all coordinates changed their barriers by about 20% of their mean, and lowered 5 by over 0.1 eV. In a small cell, VASP's HSE06 repeated 172 sums of the two relaxation energies to 0.3% of their mean in the wider gaps, and to 0.5% in the narrower. In one more it ended in another electronic state, and was 55% higher. A barrier that rests on an extended curve is rough. Searching 61 defects again, with three times the random moves, found a lower state at 7 of their 183 stable charges (4%).", "definitions": "Q is the mass-weighted distance along the straight line from the higher charge's minimum (x = 0) to the lower's (x = 1). A charge's relaxation energy is its energy at the other's structure above its own minimum. Its phonon energy is from the cell's curvature along Q about that minimum, and its Huang–Rhys factor counts the phonons in its relaxation. A barrier on the curves is the least classical energy at which the two states meet, with the carrier at its band's edge. Tunnelling or a crossing off the line can make a real activation energy far lower, and a repulsive centre's field adds to it. Marcus's is (released − λ)²/4λ, for the mean relaxation energy λ, where the two are within twofold. A capture is inverted if it releases more than the final charge's relaxation energy. Light's energies are vertical ones, between the level and that band's edge. They're given where they lie in the gap and both charges keep the carrier on the defect, and don't show that it glows. A width is at half height, for a Gaussian. It takes one vibration along the line for all those in the cell, and so is narrower than they would give wherever soft and stiff ones both take part. A cross-section is for direct capture by many phonons alone, into one final structure, and is the coefficient over √(3kT/m), with the density-of-states mass. It leaves out capture through excited or hydrogen-like states, other vibrations, Auger capture and light, so a real one can be far larger. The carrier is taken to be in its band, though many oxides trap holes by themselves. A host's atom between the sites, with an empty site beside it, has sometimes just swung aside by about 1 Å, with its bonds whole. A small v is a vacancy.", "band_gap_eV": {"HSE06": 5.77, "DD-r²SCAN": 6.95, "HISS": 6.62, "r²SCAN": 4.99}, "level_above_valence_band_eV": {"HSE06": 2.31, "DD-r²SCAN": 2.93, "HISS": 2.84, "r²SCAN": 1.82}, "distance_between_the_minima_u½Å": {"HSE06": 1.3, "DD-r²SCAN": 1.29, "HISS": 1.28, "r²SCAN": 1.05}, "longest_move_of_an_atom_Å": {"HSE06": 0.14, "DD-r²SCAN": 0.13, "HISS": 0.13, "r²SCAN": 0.12}, "part_of_each_relaxation_energy_from_ions_beyond_the_cell_eV": 0.21, "states": [{"charge": -2, "net_spin_μB": 1, "structure_in_HSE06": "One H lies between the sites, with 1 N at 1.02 Å. A 4-fold site of Si is empty, 0.83 Å from the H.", "relaxation_energy_eV": {"HSE06": 0.67, "DD-r²SCAN": 0.84, "HISS": 0.93, "r²SCAN": 0.48}, "phonon_energy_meV": {"HSE06": 53, "DD-r²SCAN": 59, "HISS": 62, "r²SCAN": 48}, "Huang_Rhys_factor": {"HSE06": 10.0, "DD-r²SCAN": 12.0, "HISS": 13.0, "r²SCAN": 7.3}}, {"charge": -3, "net_spin_μB": 0, "structure_in_HSE06": "One H lies between the sites, with 1 N at 1.03 Å. A 4-fold site of Si is empty, 0.81 Å from the H.", "relaxation_energy_eV": {"HSE06": 0.88, "DD-r²SCAN": 0.98, "HISS": 1.02, "r²SCAN": 0.65}, "phonon_energy_meV": {"HSE06": 58, "DD-r²SCAN": 63, "HISS": 66, "r²SCAN": 58}, "Huang_Rhys_factor": {"HSE06": 13.0, "DD-r²SCAN": 14.0, "HISS": 14.0, "r²SCAN": 9.2}}], "electron_capture": {"reaction": "v_Si–H_i(-2) + e⁻ → v_Si–H_i(-3)", "centre": "repulsive", "energy_released_eV": {"HSE06": 3.46, "DD-r²SCAN": 4.03, "HISS": 3.79, "r²SCAN": 3.17}, "Marcus's_barrier_eV": {"HSE06": 2.34, "DD-r²SCAN": "over 2.5", "HISS": 2.02, "r²SCAN": "over 2.5"}, "emitted_light_eV": {"HSE06": 2.58, "DD-r²SCAN": 3.05, "HISS": 2.77, "r²SCAN": 2.52}, "its_width_at_0_K_eV": {"HSE06": 0.61, "DD-r²SCAN": 0.65, "HISS": 0.66, "r²SCAN": 0.56}, "absorbed_light_that_frees_the_carrier_eV": {"HSE06": 4.13, "DD-r²SCAN": 4.86, "HISS": 4.72, "r²SCAN": 3.65}, "doubts_on_the_cross_section": "In HSE06 the capture releases over three times its relaxation energy, where one vibration gives far too little, and other routes usually take over. A point charge overstates the repulsion of so heavy or weakly screened a carrier.", "direct_multiphonon_cross_section_at_300_K_cm²": {"HSE06": "under 1e-24", "DD-r²SCAN": "under 1e-24", "HISS": "under 1e-24", "r²SCAN": "under 1e-24"}, "in_HSE06": {"coupling_eV_per_u½Å": 0.0037, "coupling_taken_at": "v_Si–H_i(-3)", "Sommerfeld_factor_at_300_K": 1.1e-05}}, "hole_capture": {"reaction": "v_Si–H_i(-3) + h⁺ → v_Si–H_i(-2)", "centre": "attractive", "energy_released_eV": {"HSE06": 2.31, "DD-r²SCAN": 2.93, "HISS": 2.84, "r²SCAN": 1.82}, "barrier_rests_on_an_extended_curve_in": "HSE06, DD-r²SCAN, HISS and r²SCAN", "Marcus's_barrier_eV": {"HSE06": 0.76, "DD-r²SCAN": 1.12, "HISS": 0.88, "r²SCAN": 0.7}, "emitted_light_eV": {"HSE06": 1.64, "DD-r²SCAN": 2.09, "HISS": 1.9, "r²SCAN": 1.34}, "its_width_at_0_K_eV": {"HSE06": 0.47, "DD-r²SCAN": 0.52, "HISS": 0.59, "r²SCAN": 0.45}, "absorbed_light_that_frees_the_carrier_eV": {"HSE06": 3.18, "DD-r²SCAN": 3.91, "HISS": 3.86, "r²SCAN": 2.47}, "doubts_on_the_cross_section": "In HSE06 the capture releases over three times its relaxation energy, where one vibration gives far too little, and other routes usually take over. An attractive centre often captures much faster through its hydrogen-like states.", "direct_multiphonon_cross_section_at_300_K_cm²": {"HSE06": 1.3e-21, "DD-r²SCAN": 2.7e-23, "HISS": 3.5e-21, "r²SCAN": 1.2e-19}, "its_range_among_the_hybrids_in_decades": 2.1, "in_HSE06": {"coupling_eV_per_u½Å": 0.009, "coupling_taken_at": "v_Si–H_i(-2)", "Sommerfeld_factor_at_300_K": 62.0, "coefficient_at_300_K_cm³_per_s": 1.5e-14, "cross_section_cm²": {"150 K": 2e-21, "450 K": 1.5e-21}, "its_activation_energy_near_300_K_eV": 0.0}}, "agreement_between_methods": {"the_level_lies": {"in the gap's lower half": "HSE06, DD-r²SCAN, HISS and r²SCAN"}, "the_lower_barrier_on_the_curves_is": {"the electron's": "HSE06", "the hole's": "DD-r²SCAN, HISS and r²SCAN"}, "the_electron's_capture_is": {"inverted": "HSE06, DD-r²SCAN, HISS and r²SCAN"}, "the_hole's_capture_is": {"inverted": "HSE06, DD-r²SCAN, HISS and r²SCAN"}, "range_of_λ_among_the_hybrids_as_percent_of_its_mean": 23}, "atoms_in_HSE06": {"orbital_that_takes_the_carrier": "By Löwdin's projections at x = 0.5 and one k-point, which can make like atoms differ, it has 58% on N4 (mostly p), 9% on N2 (mostly p) and 9% on N3 (mostly p), and 3% on the half of the atoms that is furthest from the defect.", "bonds_and_near_distances_that_change_most_Å_from_-2_to_-3": ["N2–N3 3.109 → 3.198", "Si2–N4 1.706 → 1.631", "N4–Si1 1.706 → 1.630", "N2–N4 3.054 → 3.101", "N3–N4 3.055 → 3.102", "N6–Si2 1.726 → 1.761", "Si1–N5 1.726 → 1.761", "Si2–N8 1.740 → 1.773", "N7–Si1 1.740 → 1.773"], "shortest_distances_between_a_vacancy's_neighbours_Å": ["N–N 2.91 → 2.90 (2.78 in the perfect crystal)", "N–N 3.00 → 2.99 (2.84 in the perfect crystal)", "N–N 3.00 → 2.99 (2.84 in the perfect crystal)", "N–N 3.05 → 3.10 (2.81 in the perfect crystal)", "N–N 3.05 → 3.10 (2.81 in the perfect crystal)", "N–N 3.11 → 3.20 (2.91 in the perfect crystal)"], "columns": "atom | place at x = 0, in Å from the defect's middle | move to x = 1, in Å | moments at x = 0 and 1, in μB | Bader charges likewise", "nearest_atoms": ["H1 | -0.37 -0.20 0.00 | 0.00 0.05 0.00 | 0.00 0.00 | 0.50 0.51", "N1 | -1.33 -0.54 0.00 | 0.01 0.02 0.00 | 0.00 0.00 | -2.09 -2.10", "N2 | 1.23 -0.29 1.55 | -0.02 -0.14 0.04 | 0.05 0.00 | -2.28 -2.31", "N3 | 1.23 -0.30 -1.55 | -0.02 -0.13 -0.04 | 0.05 0.00 | -2.28 -2.31", "N4 | 0.01 2.04 0.00 | 0.10 -0.04 0.00 | 0.65 0.00 | -1.73 -2.31", "Si1 | 0.16 2.87 -1.48 | -0.01 -0.04 0.08 | 0.04 0.00 | 3.19 3.18", "Si2 | 0.16 2.87 1.49 | -0.01 -0.04 -0.08 | 0.04 0.00 | 3.19 3.18", "N5 | 0.16 1.93 -2.93 | 0.01 -0.01 0.02 | 0.00 0.00 | -2.40 -2.40", "N6 | 0.16 1.93 2.93 | 0.01 -0.01 -0.02 | 0.00 0.00 | -2.40 -2.40", "N7 | 1.57 3.88 -1.46 | -0.02 0.03 0.00 | 0.00 0.00 | -2.40 -2.40", "N8 | 1.57 3.88 1.47 | -0.02 0.03 0.00 | 0.00 0.00 | -2.40 -2.40"]}, "curves_in_HSE06": {"columns": "x | Q in u½Å | the cell's energy in eV above its own minimum, of v_Si–H_i(-2) | of v_Si–H_i(-3). Brackets mark a point that the curve leaves out, as one charge's electrons are changing their state there or before it, and a dash one that wasn't obtained.", "points": ["-2.08 | -2.71 | 2.595 | 5.953", "-1.53 | -1.99 | 1.399 | 4.099", "-1.01 | -1.31 | 0.605 | 2.633", "-0.51 | -0.66 | 0.152 | 1.509", "0.00 | 0.00 | 0.000 | 0.671", "0.25 | 0.33 | 0.034 | 0.380", "0.50 | 0.65 | 0.132 | 0.170", "0.75 | 0.98 | 0.280 | 0.043", "1.00 | 1.30 | 0.463 | 0.000", "1.45 | 1.89 | 0.866 | 0.142", "1.93 | 2.52 | (1.459) | 0.601", "2.42 | 3.15 | – | 1.400", "2.93 | 3.82 | – | 2.598"]}, "host_crystal": {"primitive_cell_Å": ["0.0000 0.0000 -2.9061", "3.8027 -6.5865 0.0000", "-7.6055 0.0000 0.0000"], "supercell_matrix": [[0, 2, 1], [0, 1, -1], [-4, -1, 0]], "nearest_image_Å": 13.2, "means_over_directions_in_r²SCAN": {"optical_permittivity": 4.02, "static_permittivity": 7.75, "mean_longitudinal_optical_phonon_meV": 130}, "masses_of_one_band_and_valley_in_HSE06": {"electron": {"density_of_states": 0.71, "harmonic_mean": 0.47}, "hole": {"density_of_states": 1.0, "harmonic_mean": 0.96}}}, "run_times": ["HSE06 relaxation and search for lower electronic states in our DFT code, 3 runs (168 atoms): 18 to 19 s each on one H100.", "HSE06 in our DFT code: both charges' relaxations, the points of both curves, and the searches for lower electronic states (168 atoms): 120 s on one H100.", "HSE06 relaxation of the perfect supercell, and band edges in the primitive cell, in our DFT code (168 atoms): 27 s on one H200.", "HSE06 electron–phonon couplings with the band edges in our DFT code (168 atoms): 109 s on one H100.", "DD-r²SCAN in our DFT code: both charges' relaxations, the points of both curves, and the searches for lower electronic states (168 atoms): 167 s on one H100.", "DD-r²SCAN relaxation of the perfect supercell, and band edges in the primitive cell, in our DFT code (168 atoms): 17 s on one H200.", "HISS in our DFT code: both charges' relaxations, the points of both curves, and the searches for lower electronic states (168 atoms): 164 s on one H100.", "HISS relaxation of the perfect supercell, and band edges in the primitive cell, in our DFT code (168 atoms): 37 s on one H200.", "r²SCAN in our DFT code: both charges' relaxations, the points of both curves, and the searches for lower electronic states (168 atoms): 587 s on 32 vCPUs (AMD EPYC).", "r²SCAN relaxation of the perfect supercell, and band edges in the primitive cell, in our DFT code (168 atoms): 12 s on 32 vCPUs (AMD EPYC)."]}